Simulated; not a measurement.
{"formula": "Be3Al2Si6O18", "space_group": "P6/mcc", "property": "spin–orbit splittings at the band edges", "method": {"name": "r²SCAN with spin–orbit coupling", "program": "dft", "known_error": "In our tests on 11 semiconductors with no atom heavier than tellurium, r²SCAN's split-off energies were typically 5% under the measured ones (in Carrier and Wei, arXiv:cond-mat/0403409), while its gaps are usually too narrow, and its spin splittings have had only one test against measurement (Sakano et al., arXiv:1205.3005)."}, "notes": ["The bands, and so the gap, were made self-consistent with spin–orbit coupling, with no atom moved.", "The crystal has an inversion, which with time reversal keeps every level twofold, so no band's spins are split.", "The remaining notes are on the crystal's structure and ground state.", "The gap in r²SCAN is typically 20 to 30% too narrow, by our tests."], "structure": {"cell": {"a": 9.215, "c": 9.212}, "sites": [["Be", "6f", 0.5, 0, 0.25], ["Al", "4c", "1/3", "2/3", 0.25], ["Si", "12l", 0.1157, 0.3881, 0], ["O", "12l", 0.0738, 0.7633, 0], ["O", "24m", 0.1453, 0.4991, 0.1454]], "relaxed_in": "r²SCAN", "starting_structure": "a measured one from the Crystallography Open Database"}, "values": {"r²SCAN_gap_without_the_coupling_eV": 6.14, "r²SCAN_gap_with_the_coupling_eV": 6.14, "valence_top_at": "K", "conduction_bottom_at": "Γ", "valence_spin_splitting_meV": 0, "valence_spin_splitting_coefficient_α_eV_Å": 0, "conduction_spin_splitting_meV": 0, "conduction_spin_splitting_coefficient_α_eV_Å": 0}, "measured": ["Measured: band gap 8.9 eV (single crystal, 300 K, estimate from VUV reflection and luminescence excitation spectra)."], "ground_state": {"method": "r²SCAN", "program": "dft", "energy_above_hull_meV_per_atom": 0, "magnetic_order": "none"}, "notes_on_the_results": {"notes": ["Without the coupling, neither edge is a threefold level that lies clear of the other bands, so no split-off energy is given."]}, "run_times": {"this_property": ["r²SCAN+SOC single point with band energies (58 atoms, 3×3×3 k-mesh, with a search for the band edges over many further k-points): 32 s on 16 vCPUs (AMD EPYC)."]}}